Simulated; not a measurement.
{"formula": "CaLaPdGa", "space_group": "F-43m", "property": "Bader charges", "method": {"name": "r²SCAN, with Bader's analysis of the density", "program": "our DFT code", "known_error": "In our tests on over 100 crystals, our DFT code's and VASP's mean charges of an element differed by 0.01 e in the median, and by about 0.3 e at most, in perchlorates, where our DFT code's match a calculation with all the electrons."}, "notes": ["A Bader charge is not an oxidation state: in a salt it's usually smaller, and in an alloy it also counts how the atoms share the space.", "Our own script averages the atoms' charges, and gives any maximum of the density on a bond between two like atoms of a non-metal or metalloid to those atoms.", "Electrons between the atoms, as in an electride, count as an atom's unless the density has a maximum there."], "structure": {"cell": {"a": 7.316}, "sites": [["Ca", "4a", 0, 0, 0], ["La", "4b", 0.5, 0.5, 0.5], ["Pd", "4c", 0.25, 0.25, 0.25], ["Ga", "4d", 0.75, 0.75, 0.75]], "relaxed_in": "r²SCAN", "starting_structure": "a calculated one from the Alexandria database"}, "values": {"mean_charges_e": {"Ca": 1.33, "La": 1.31, "Pd": -1.46, "Ga": -1.19}, "mean_basin_volumes_Å3": {"Ca": 14.3, "La": 23.6, "Pd": 30.6, "Ga": 29.4}}, "ground_state": {"method": "r²SCAN", "program": "our DFT code", "energy_above_hull_meV_per_atom": 105, "magnetic_order": "none"}, "run_times": {"this_property": ["Our DFT code, r²SCAN single point with Bader charges (4 atoms, 13×13×13 k-mesh): 17 s on 4 vCPUs (Intel Xeon)."]}}